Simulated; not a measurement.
{"formula": "PdAlPaO6", "space_group": "P312", "property": "effective masses", "method": {"name": "r²SCAN without spin–orbit coupling or phonons, as the bare bands' conductivity masses, averaged over each edge's carriers at 300 K", "program": "The DFT code and BoltzTraP2 26.3.1"}, "notes": ["A carrier's mass is the harmonic mean over directions.", "The distance to the next band is the least at one k-point, among the states within 0.1 eV of the edge.", "In reality an actinide's 5f bands are much changed by spin–orbit coupling and by correlation, which are left out, so the figures for any edge that is made of them are only a rough guide.", "Coordinates of k are in the reciprocal axes of the conventional cell.", "The remaining notes are on the crystal's structure and ground state.", "Few compounds of Pa have been made, so a missing competing phase is likelier than usual.", "Where empty 5f levels set the gap, that in r²SCAN can be far narrower than a hybrid functional's, and we haven't tested it against measurement."], "caution": "Some of these results are doubtful; see the notes after them.", "values": {"electron_mass_mₑ": 4.4, "electron_masses_by_direction_mₑ": {"in the ab plane": 9.5, "along c": 2.1}, "electron_density_of_states_mass_mₑ": 13, "effective_density_of_conduction_states_at_300_K_per_cm3": 1.2e+21, "conduction_bottom_at": "near k = (0.66, −0.33, 0.36)", "distance_to_the_next_conduction_band_eV": 0.05, "hole_mass_mₑ": 3.1, "hole_masses_by_direction_mₑ": {"in the ab plane": 4.8, "along c": 1.9}, "hole_density_of_states_mass_mₑ": 5.9, "effective_density_of_valence_states_at_300_K_per_cm3": 3.6e+20, "valence_top_at": "near k = (0.33, 0.33, 0.36)", "distance_to_the_next_valence_band_eV": 0.21}, "structure": {"cell": {"a": 5.01, "c": 4.754}, "sites": [["Pd", "1a", 0, 0, 0], ["Al", "1c", "1/3", "2/3", 0], ["Pa", "1f", "2/3", "1/3", 0.5], ["O", "6l", 0.0252, 0.3465, 0.2246]], "relaxed_in": "r²SCAN", "starting_structure": "a calculated one from the Alexandria database"}, "ground_state": {"method": "r²SCAN", "program": "dft", "energy_above_hull_meV_per_atom": 1, "magnetic_order": "none"}, "notes_on_the_results": {"notes": ["HSE06 puts the conduction bottom near k = (0.33, 0.33, 0.36), so the electrons' masses may differ from these.", "The gap of these bands, 2.00 eV, is well under HSE06's with spin–orbit coupling, 3.35, so their edges may be other states than the real ones, or have other shapes."], "on_the_method": {"known_error": "We have no test on bands as narrow as its electrons' and holes', whose masses depend strongly on the functional, and whose real carriers often hop as small polarons."}}, "run_times": {"this_property": ["r²SCAN single point with band energies, 3 runs (9 atoms, 96 k-points): from 10 s (bands at 70 k-points) to 19 s (bands at 118 k-points) on 4 vCPUs (Intel Xeon), summing to 39 s.", "r²SCAN single point with band energies, 3 runs (9 atoms, 96 k-points): from 10 s (bands at 277 k-points) to 20 s (bands at 320 k-points) on 16 vCPUs (Intel Xeon), summing to 44 s.", "BoltzTraP2, band interpolation and Boltzmann transport (9 atoms, 5 bands, 429 irreducible k-points): 9 s on 4 vCPUs (AMD EPYC).", "Together these used 15 vCPU-minutes."]}}